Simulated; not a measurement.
{"property": "migration barrier of a dopant or an impurity", "host": "Ge", "host_structure": "diamond-cubic", "guest": "Li", "defect": "interstitial Li", "charge": 1, "unpaired_electrons": 0, "choice_of_charge": "Only this charge was tried. It needn't be the stable one at a given Fermi level.", "definition": "The highest point of the lowest path that was found on which the guest can travel without end in at least one direction, counted from the defect's lowest form (a form is a relaxed local minimum), at a fixed charge and spin. As for diffusion in equilibrium, the path needn't pass through that form, though a guest that starts there has to get out of it first. The guest may take a host atom's site while that atom stays beside it (within 3.3 Å for the lowest form, unless the path has a lower one, and about 4.7 Å on the way, or 0.3 Å more in the larger cell). It leaves out the energy to form the defect, and any trapping at others.", "method": "Plane-wave PAW DFT in our DFT code, on the host's r²SCAN lattice, with the supercell fixed and all atoms free. Forms were relaxed from many starts and joined by climbing-image elastic bands, in r²SCAN at 420 eV, in 64 sites with 2×2×2 k-points. The search then went on from its low forms and hops in 216 sites with one mean-value k-point. In all it took 32 relaxations and 9 bands in r²SCAN. r²SCAN's barrier is from single points on the deciding structures, at 520 eV with 2×2×2 k-points. HSE06's adds to each of those the change from r²SCAN to HSE06 in the 64-site cell, where both relaxed the forms and the bands. HSE06 had no search of its own. The barrier has no spin polarisation. Single points at 420 eV, with the searches' k-points, then tested the lowest form and the highest saddle against r²SCAN's triplet and, if that lay under 2.5 eV above, against a start with opposite spins. Warnings about magnetism can come from those. A charged cell has a uniform background, and no correction, which would nearly cancel in a barrier. There is no zero-point, thermal, spin–orbit or added dispersion term.", "known_errors": "Against measured barriers of interstitials, r²SCAN missed 13 in covalent semiconductors, mostly silicon, by 0.11 eV on average (at worst 0.75 too low); 5 of H, Li and He in TiO₂, SnO₂ and In₂O₃ by 0.42 eV on average (at worst 1.15 too low); and 10 loosely measured ones, most in nitrides, by 0.43 eV on average (at worst 1.15 too low). HSE06 did about as well. None was of a halogen or in HfO₂, ZrO₂ or Al₂O₃, and a measured barrier can include trapping or be along a harder direction. The search can miss a lower form or path. A second one, with other random starts and twice the effort, moved 3 of 97 barriers by over 0.1 eV. VASP, on the same structures, came within 0.02 eV of 18 r²SCAN barriers of closed-shell defects in hosts with a gap, on average, and 0.11 at worst.", "migration_barrier_eV": {"r2SCAN": 0.47, "HSE06": 0.47}, "r2SCAN_barrier_is_for_travel": "in all three dimensions", "directions": {"about": "These are r²SCAN's as relaxed, and those by extent count from form A. Directions and planes are in the conventional cell, and stand for their equivalents, which together may span more dimensions than one path does. All but the lowest had a lighter search, and so are upper bounds.", "r2SCAN_barriers_by_extent_of_travel_eV": {"in all three dimensions": 0.47}}, "path": {"about": "Structures and energies here are r²SCAN's as relaxed, before the final single points, and energies count from form A. A letter stands for all of a form's copies by symmetry, and a hop may be taken either way. Up to five of the lowest forms are listed, with those on the path. Other atoms than those named may lie well off their sites.", "forms": {"A": {"r2SCAN_energy_eV": 0.0, "is": "Li between the sites. Nearest to the guest are 4 Ge at 2.54 to 2.55 Å and 6 Ge at 2.86 to 2.87 Å."}}, "hops": [{"hop": 1, "between": ["A", "A"], "largest_moves": "Li by 2.5 Å", "r2SCAN_energies_along_it_eV": [0.0, 0.24, 0.47, 0.37, 0.11, 0.01], "is_the_highest": true}], "a_sequence_of_hops_that_repeats": [1], "at_the_highest_saddle": "Nearest to the guest are 6 Ge at 2.46 Å."}, "r2SCAN_as_relaxed_by_sites_in_the_supercell_eV": {"64": 0.47, "216": 0.47, "64, for the larger cell's form and saddle": 0.47}, "structures": {"about": "The cells are the host's r²SCAN ones. The atoms are those within 4.5 Å of the guest, in Å from it, as r²SCAN relaxed them. The saddle needn't lie beside the lowest form.", "space_group": "Fd-3m (227)", "conventional_cell_ang": [[5.675, 0.0, 0.0], [0.0, 5.675, 0.0], [0.0, 0.0, 5.675]], "supercell_ang": [[0.0, -17.025, 0.0], [-17.025, 0.0, 0.0], [0.0, 0.0, -17.025]], "lowest_form": ["Li 0.00 0.00 0.00", "Ge 1.46 -1.46 -1.47", "Ge 1.46 1.47 1.47", "Ge -1.47 -1.46 1.47", "Ge -1.48 1.47 -1.47", "Ge 2.86 0.00 0.00", "Ge -0.01 -2.86 0.00", "Ge -0.01 0.00 2.86", "Ge -0.01 0.01 -2.87", "Ge -0.01 2.87 0.00", "Ge -2.87 0.01 0.00"], "highest_saddle": ["Li 0.00 0.00 0.00", "Ge -0.75 -2.22 0.75", "Ge 2.22 0.75 0.75", "Ge -2.22 -0.75 -0.75", "Ge 0.75 2.22 -0.75", "Ge 0.75 -0.75 2.22", "Ge -0.75 0.75 -2.22", "Ge -2.12 2.12 2.12", "Ge 2.12 -2.12 -2.12", "Ge -3.56 0.71 0.71", "Ge 0.71 -3.56 -0.71", "Ge -0.71 3.56 0.71", "Ge 3.56 -0.71 -0.71", "Ge -0.71 0.71 3.56", "Ge 0.71 -0.71 -3.56"]}, "warnings_in_any_run_including_those_set_aside": {"cutoff_below_recommended": "The cutoff of 420 eV is below the recommended 500 eV.", "lost_moment": "An atom or the cell lost its initial magnetic moment.", "neb_end_point": "The last end point is roughly 0.012 eV above its minimum, with a residual force of 0.0457 eV/Å, so the barrier from this end point is underestimated."}, "run_times": ["a first look at one charge, with several r²SCAN relaxations side by side, in our DFT code (65 atoms): 353 s on 16 vCPUs (AMD EPYC).", "a stretch of the search, which is many r²SCAN relaxations and elastic bands, in our DFT code (65 atoms): 2,792 s on 16 vCPUs (AMD EPYC).", "r²SCAN single point, in our DFT code, 2 runs (65 atoms): 68 to 92 s each on 16 vCPUs (AMD EPYC).", "a stretch of the search, which is many r²SCAN relaxations and elastic bands, in our DFT code (217 atoms): 1,555 s on 32 vCPUs (AMD EPYC).", "r²SCAN single point, at the higher cutoff and on the finer mesh, in our DFT code, 2 runs (217 atoms): 476 to 531 s each on 16 vCPUs (AMD EPYC).", "relaxations in r²SCAN and then in HSE06, in our DFT code (65 atoms): 316 s on 16 vCPUs (AMD EPYC).", "elastic bands in r²SCAN and then in HSE06, with their ends' relaxations, in our DFT code (65 atoms): 902 s on 16 vCPUs (AMD EPYC).", "HSE06 single point, in our DFT code (65 atoms): 254 s on 16 vCPUs (AMD EPYC).", "r²SCAN single points that test a closed shell against spin-polarised states, in our DFT code (217 atoms): 614 s on 32 vCPUs (AMD EPYC).", "r²SCAN and HSE06 single points that test a closed shell against spin-polarised states, in our DFT code, 2 runs (65 atoms): 1,591 to 1,790 s each on 16 vCPUs (AMD EPYC)."]}